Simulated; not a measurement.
{"formula": "LaCuHf2N4", "space_group": "Cmcm", "property": "point defect", "of": {"defect": "Zr on La's site"}, "method": {"name": "DD-RSH-CAM supercell at one k-point, with the atoms held where r²SCAN left them after a search in PBEsol, and corrected for its size", "program": "VASP 6.6.1, with our DFT code for the band gap and the permittivities, and pydefect 0.10.1 for the correction", "known_error": "Seventeen donors' levels were 0.19 eV from measured ones on average, but the six deeper than 0.1 eV were 0.4 off and the worst 1.7."}, "notes": ["Only the nearest neighbours are listed, so longer bonds may be left out.", "A shallow level's depth isn't the hybrid's own, since the model takes its mass and permittivity from the study in r²SCAN."], "caution": "Some of these results are doubtful; see the notes after them.", "values": {"host_band_gap_eV": 1.02, "stable_charges": [1, 0], "further_charges_may_be_stable": true, "transition_levels": [{"charges": "+1/0", "above_valence_band_eV": 1.02, "below_conduction_band_eV": 0.0, "kind": "shallow donor"}]}, "structure": {"cell": {"a": 3.302, "b": 10.955, "c": 11.208}, "sites": [["La", "4c", 0, 0.1028, 0.25], ["Cu", "4c", 0, 0.8375, 0.25], ["Hf", "8f", 0, 0.3657, 0.0556], ["N", "4a", 0, 0, 0], ["N", "4c", 0, 0.4417, 0.25], ["N", "8f", 0, 0.2634, 0.6051]], "relaxed_in": "r²SCAN", "starting_structure": "a calculated one from the Alexandria database"}, "ground_state": {"method": "r²SCAN", "program": "our DFT code", "energy_above_hull_meV_per_atom": 38, "magnetic_order": "none"}, "notes_on_the_results": {"notes": ["Those differ slightly, which adds to the error of any difference between the runs, and can by itself fail a check.", "Charges from +1 to −1 were calculated, in a supercell of 80 atoms whose images lie 9.9 Å apart. There, at one mean-value k-point, away from Γ, VASP relaxed ten defect structures with PBEsol, and then, with r²SCAN, the best at each charge that the defect held. A relaxation stops, often at its first step in the second functional, once it is predicted to gain under 4 meV more in the first or 8 meV in the second, and that gain is counted. One that runs out of steps may have up to 50 meV left. The size correction (after Kumagai and Oba) uses a static permittivity of 37 to 90 by axis, from our DFT code's perturbation theory with r²SCAN. That functional gives this crystal a direct gap of only 0.50 eV, so the permittivity is a rough one, from a coarse k-mesh that avoids the points of high symmetry.", "VASP then ran DD-RSH-CAM on two of the defect's structures and on the perfect cell, with the atoms held. Those are the states that were stable in r²SCAN or might become so, with any other spin that lay lowest in PBEsol but that neither of the two could hold, and the hybrid hasn't tested any other charge. The valence-band top is the perfect cell's highest level, moved by r²SCAN's step from its k-point to the true top, and the gap of 1.0 eV is DD-RSH-CAM's by our DFT code. These values leave out spin–orbit coupling, which hardly changes the ground state's gap. DD-RSH-CAM's share of exact exchange falls from 100% at short range to 9% at long range, which is the inverse of the crystal's electronic permittivity, and is half way between at 0.3 Å. Where a band edge is made of d levels whose shell isn't full, DD-RSH-CAM's gap can be far too wide: by 1 to 3 eV in the monoxides from MnO to NiO (Liu et al., 2020, J. Phys.: Condens. Matter 32, 015502). In our tests it is 0.7 eV too wide in TiO₂, whose shell is empty, and in LiCoO₂, whose cobalt has no moment, it is 6.5 eV where HSE06 gives 4.2. In our tests DD-RSH-CAM gives Cu₂O its measured gap, but makes those of CuCl, CuBr and CuI 0.5 to 0.8 eV too wide.", "As the Fermi level rises through the gap, the defect's charge goes from +1 to 0. (+1/0) is shallow: no deeper state of its electron was found, and a hydrogen-like model with a calculated band mass of 0.78 free-electron masses binds it by under 0.01 eV. No negative state was found to be stable in the gap.", "Counting from the valence-band top, the study from r²SCAN's energies, in HSE06's gap of 1.0 eV, has (+1/0) shallow, under 0.01 eV from the conduction-band bottom by a hydrogen-like model.", "At a charge of +1, it has 5 N at 2.14 to 2.40 Å and 1 Cu at 2.74 Å, where La had 6 N at 2.42 to 2.74 Å and 1 Cu at 2.91 Å (of which 2 N are now 3.42 Å away), and lies 0.8 Å off the site.", "In DD-RSH-CAM some of the charge is in a band at a charge of 0, so that state is left out.", "Where Zr has a partly filled d or f shell, its levels are less sure, since its structures and spins come from semilocal functionals, and a hybrid too can misplace such a shell. At a charge of −1 the extra electrons spread widely from each of the search's usual starting structures that settled in PBEsol, whose conduction band lies too low. So four distorted starting structures were relaxed again at a k-point where that band lies 0.35 eV higher. None gave a settled structure with those electrons localised in the gap. A DX centre isn't ruled out.", "These further numbers aren't settled. A state at a charge of 0 isn't counted, since some of the charge is in a band. If it is counted, then by DD-RSH-CAM's own states, at +1 and 0, (+1/0) lies 0.15 eV inside the conduction band. The energy of so spread an electron depends on the cell. At its one k-point, the perfect crystal's lowest empty level lies 0.33 eV above the conduction-band bottom, and the electron gains up to 0.17 eV by exchange with itself.", "The remaining notes are on the crystal's structure and ground state.", "In r²SCAN, a gap as narrow as this crystal's is often half the real one, or less."]}, "run_times": {"this_property": ["Our DFT code, r²SCAN DFPT permittivity and Born charges with their ground state (16 atoms, 192 k-points, further k-points of its own for the field's response): 90 s on 16 vCPUs (AMD EPYC).", "Our DFT code, RPA@r²SCAN dielectric matrix at one q-point with its ground state (16 atoms, 5 k-points, 846 empty bands, 150 eV screening cutoff): 39 s on 16 vCPUs (Intel Xeon).", "Our DFT code, DD-RSH-CAM single point (16 atoms, 96 k-points): 5.4 min on 16 vCPUs (Intel Xeon).", "Our DFT code, DD-RSH-CAM's screened stand-in single point with band energies (16 atoms, 96 k-points, bands at 2 k-points): 3.8 min on 16 vCPUs (Intel Xeon).", "Our DFT code, r²SCAN single point (16 atoms, 48 k-points): 12 s on 4 vCPUs (AMD EPYC).", "Our DFT code, HSE06 single point with band energies (16 atoms, 96 k-points, bands at 2 k-points): 3.9 min on 16 vCPUs (AMD EPYC).", "Our DFT code, r²SCAN single point with band energies (16 atoms, 96 k-points, bands at 4 k-points): 17 s on 4 vCPUs (AMD EPYC).", "Our DFT code, r²SCAN DFPT permittivity and Born charges with their ground state (16 atoms, 40 k-points): 3.6 min on 16 vCPUs (AMD EPYC).", "Our DFT code, r²SCAN DFPT Γ-point phonons with their ground state (16 atoms, 40 k-points): 23 min on 16 vCPUs (AMD EPYC).", "pydefect, finite-size charge corrections, 10 runs: 2 to 3 s each on 4 vCPUs, summing to 23 s.", "Its runs, timed or not, include those on the perfect crystal, and the semilocal search for the defect's structures."]}}